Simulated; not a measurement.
{"formula": "LaYSe2", "space_group": "P4/mmm", "property": "band gap", "method": {"name": "HSE06, without phonons or spin–orbit coupling", "program": "dft", "known_error": "In our tests HSE06 closed several narrow gaps, of up to 0.3 eV, and an optical one of 0.75 eV. A zero can also be false where the real crystal has a lower symmetry."}, "notes": ["The calculation keeps the crystal's symmetry, so it could miss a gap that needs orbitals or charges to order, or atoms to pair."], "values": {"band_gap_eV": 0.0}, "structure": {"cell": {"a": 4.191, "c": 5.919}, "sites": [["La", "1a", 0, 0, 0], ["Y", "1d", 0.5, 0.5, 0.5], ["Se", "1b", 0, 0, 0.5], ["Se", "1c", 0.5, 0.5, 0]], "relaxed_in": "r²SCAN+rVV10", "starting_structure": "a calculated one from the Alexandria database"}, "ground_state": {"method": "r²SCAN+rVV10", "program": "dft", "energy_above_hull_meV_per_atom": 50, "band_gap_eV": 0.0, "magnetic_order": "none"}, "notes_on_the_results": {"notes": ["The remaining notes are on the crystal's structure and ground state.", "The crystal lies 50 meV per atom above another structure of this formula, one built by analogy with a form of LaErSe₂, in space group R-3m."]}, "run_times": {"this_property": ["HSE06 single point with band energies (4 atoms, 245 k-points, bands at 8 k-points): 17 s on 16 vCPUs (Intel Xeon)."]}}